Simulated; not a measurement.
{"title": "Oxidant's insertion, on α-cristobalite SiO₂(101) with 4.9 single silanols per nm²: first AlH₃(NMe₃) binds at O–H and loses H as H₂; and in this step O₃ enters the grafted atom's bond to H", "sort": "oxidant's insertion", "process": "Steps of this sort occur in a co-reactant's half-cycle of atomic layer deposition. These molecules and this surface are one of many combinations that were calculated for comparison, and need not be a working process.", "equation": "O–AlH₂(NMe₃)* + O₃ → O–AlH(NMe₃)(OOOH)*", "notation": "A star marks what is bound to the surface. The atoms before a grafted atom count the surface's hydrogens that its ligands have taken, and it may be bonded to more. NMe₃ is trimethylamine.", "surface": "α-cristobalite SiO₂(101) with 4.9 single silanols per nm², carrying the product of O–H* + AlH₃(NMe₃) → O–AlH₂(NMe₃)* + H₂. Its Al atom is bonded to one O of the face's own", "molecules": ["AlH₃(NMe₃), trihydrido(trimethylamine)aluminium", "O₃, ozone"], "series": [{"series": "on α-cristobalite SiO₂(101) with 4.9 single silanols per nm²: first a precursor of Al binds at O–H and loses H as H₂; and in this step O₃ enters the grafted atom's bond to H", "what_changes": "the rest of the precursor", "here": "AlH₃(NMe₃)"}], "method": {"slab": "The slab was cut from the bulk crystal, with two sheets of tetrahedra. Its lowest layers are held at the bulk's places, and their cut bonds are capped with H. Its top was annealed with the learned potential PET-MAD-S 1.6, and r²SCAN+rVV10 then chose among several forms. The cell has r²SCAN+rVV10's own lattice constants. For this record DFT relaxed all but the 40 held atoms of the slab's 127 (AlSi₃₂C₃H₂₆NO₆₄), in a periodic cell of 12.86 by 12.86 Å at 99° (1.63 nm²) that is 25 Å high.", "dft": "Plane-wave PAW DFT in our DFT code, with a cutoff of 540 eV (around which the plane waves fade out), the Γ point alone, Gaussian smearing of 0.01 eV and a dipole correction. Each gas is one molecule in a box, at the same cutoff. Structures were converged on r²SCAN+rVV10's own forces, to 0.03 eV/Å unless a doubt says otherwise, by our optimiser, in which a learned potential only chooses the next point. Each energy is then a single point with a search for lower electronic states, magnetic ones included. The values in HSE06-D3(BJ), rev-vdW-DF2 and RPBE are such single points on r²SCAN+rVV10's structures, and not those methods' own minima or saddles. RPBE has no dispersion term, so can put a state that dispersion binds, as it does a large adsorbed molecule, far too high.", "search": "Paths were searched with the potential PET-MAD (PET-MAD-S 1.6, learned from r²SCAN without spin), with D3(BJ) added. From 2 choices of reacting atoms it relaxed 160 poses with the bonds half made, tried to climb from 32 of them to saddles, and drove the bonds from 20 other starts, and found 14 paths, repeats included. A second learned potential made 151 further searches for saddles and relaxed 200 poses of the adsorbed gas. 5 of the lowest paths were then tried in DFT. The record gives one that runs downhill from the gas if there is one, and otherwise the lowest, preferring those without side reactions. A lower path, or another reaction altogether, may exist. Any barrier between the gas and the path's start wasn't searched for in DFT.", "zero_point_terms": "They are harmonic, from the vibrations of 8 atoms at and around the reacting bonds, with all the others held. Each is for r²SCAN+rVV10's own states, and needn't suit a method whose value is between others."}, "known_errors": ["This sort of step hasn't been checked against measurements. Where 17 of our saddles' energies from the gas were set against experiments, mostly for small molecules on silicon and metals, r²SCAN+rVV10 was off by 0.38 eV on average (70% of their mean size), and too low in 16. On the same structures the error was 0.30 eV (55%) in rev-vdW-DF2, 0.28 eV (51%) in RPBE.", "In 97 random steps of this kind, searched with one potential, a second search with twice the tries found a path more than 0.1 eV lower, or one with no barrier, in 16, where barriers averaged 0.9 eV. Three slower ones hadn't ended, and neither search can find a mechanism that wasn't among its routes.", "On our structures, mostly of non-metals, VASP's single points repeated 133 of r²SCAN+rVV10's barriers to 0.008 eV on average (1% of their mean size), and 159 reaction energies to 0.012 eV (1%). A finer k-mesh moved such values by under 0.01 eV on average (under 1%), and by 0.17 eV at most.", "Energies are electronic ones, extrapolated to no smearing, with no zero-point, thermal or entropy terms and no spin–orbit coupling. They hold for this slab and coverage, and the slab's size wasn't varied for this case."], "doubts": ["Ozone is partly a diradical, which one determinant describes poorly, so its barriers are less sure than the others'."], "reacting_bonds": {"site_and_mechanism": "with an end oxygen going to each atom", "bonds_to_form": ["Al112–O128", "H114–O130"], "bonds_to_break": ["Al112–H114"]}, "outcome": "No barrier was found along this path. DFT followed it downhill to the reacted state. It starts 0.26 eV below the reactants apart, with the gas's nearest atom 2.2 Å from one of the surface's. That took a rough scan of the bonds' lengths out of a shallow minimum, which rose by no more than 0.01 eV. The gas can also stay whole, as the adsorbed complex, and the barrier from that is unknown.", "values": [{"quantity": "barrier from the path's start to its end", "definition": "No saddle was found, in r²SCAN+rVV10. The other methods didn't test that.", "eV": {"r²SCAN+rVV10": 0.0}}, {"quantity": "adsorption energy", "definition": "The energy of the adsorbed complex less that of the reactants apart. It's negative where the gas binds, before it reacts. Only places near the reacting sites were searched.", "eV": {"r²SCAN+rVV10": -0.34, "HSE06-D3(BJ)": -0.25, "rev-vdW-DF2": -0.3, "RPBE": 0.01}, "agreement": "The slab's 3 methods with dispersion agree on the sign, and span 0.09 eV, or 26% of r²SCAN+rVV10's value.", "zero_point_term_to_add_eV": {"r²SCAN+rVV10": 0.03}}, {"quantity": "reaction energy", "definition": "The energy of the path's end less that of the reactants apart. It's negative where the step releases energy. The product is the minimum in which this path ends, and may not be the lowest.", "eV": {"r²SCAN+rVV10": -4.27, "HSE06-D3(BJ)": -4.17, "rev-vdW-DF2": -3.83, "RPBE": -3.09}, "agreement": "The slab's 3 methods with dispersion agree on the sign, and span 0.44 eV, or 10% of r²SCAN+rVV10's value. RPBE, without dispersion, has the same sign as r²SCAN+rVV10.", "zero_point_term_to_add_eV": {"r²SCAN+rVV10": 0.2}}, {"quantity": "reaction energy to the lowest product found", "definition": "The same equation's energy, to the lowest product of a separate search over sites and conformers, which a learned potential proposed and DFT relaxed. No path to that product was calculated. This case's series take this value. Its route or site, before it relaxed: with an end oxygen going to each atom. In it Al112 is bonded to H113, O98, O128 and N116; H114 is bonded to O130; O128 is bonded to O129 and Al112; O130 is bonded to H114 and O129.", "eV": {"r²SCAN+rVV10": -4.37, "HSE06-D3(BJ)": -4.35, "rev-vdW-DF2": -3.98, "RPBE": -3.49}, "agreement": "The slab's 3 methods with dispersion agree on the sign, and span 0.39 eV, or 9% of r²SCAN+rVV10's value. RPBE, without dispersion, has the same sign as r²SCAN+rVV10."}], "states": {"about": "All of these are r²SCAN+rVV10's, unless a key names another method. An atom's number is its place in the cell, and a bonded neighbour is any atom within about 1.3 times the sum of the covalent radii, which at a saddle can be a mere contact. Energies count from the surface before the step, with any arriving gas far away. Stiff vibrations are the harmonic ones above 1300 cm⁻¹, of the atoms around the reacting bonds alone. Atoms' moments are Hirshfeld's. A slab's gap and edges are those of the whole thin slab at its k-points, surface states and underside included, so they aren't the material's own. Where a molecule has no bound empty level, its LUMO is a state of its box. The dipole is the whole cell's, and is positive where its positive end is on top.", "in_order": [{"state": "the surface before the step", "is": "a minimum", "lengths_Å": {"Al112–H114": 1.59}, "stiff_vibrations_per_cm": [1807, 1881], "bonded_neighbours_Å": {"Al112": "H114 1.59, H113 1.61, O98 1.74, N116 2.03", "H114": "Al112 1.59"}, "bader_charges_e": {"Al112": 2.42, "H114": -0.76}, "gap_eV": {"r²SCAN+rVV10": 5.8, "HSE06-D3(BJ)": 6.51}, "band_edges_from_the_vacuum_eV": {"r²SCAN+rVV10": {"highest_filled": -6.72, "lowest_empty": -0.93}, "HSE06-D3(BJ)": {"highest_filled": -7.3, "lowest_empty": -0.79}}, "dipole_e_Å": 0.53}, {"state": "the arriving gas", "is": "a molecule of O₃", "bonded_neighbours_Å": {"O128": "O129 1.27", "O130": "O129 1.27"}, "bader_charges_e": {"O128": -0.1, "O130": -0.1}, "moments_muB": {"molecule": 0.0, "O128": 0.34, "O130": -0.34}, "homo_lumo_gap_eV": {"r²SCAN+rVV10": 2.37, "HSE06-D3(BJ)": 4.42}}, {"state": "the adsorbed complex", "is": "a minimum off the path, the lowest that was found with the gas whole, which may lie at another site", "energy_eV": -0.34, "lengths_Å": {"O128–H102": 1.93, "O130–O107": 2.85}, "stiff_vibrations_per_cm": [1806, 1873], "bonded_neighbours_Å": {"H102": "O105 0.97", "O107": "H110 0.96, Si83 1.62", "O128": "O129 1.28", "O130": "O129 1.25"}, "bader_charges_e": {"H102": 0.63, "O107": -1.44, "O128": -0.16, "O130": -0.08, "sum over the atoms from the gas": 0.0}, "moments_muB": {"cell": 0.0, "O130": -0.26, "O128": 0.25}, "gap_eV": {"r²SCAN+rVV10": 0.99, "HSE06-D3(BJ)": 2.5}, "dipole_e_Å": 0.51}, {"state": "the path's start", "is": "a minimum", "energy_eV": -0.26, "lengths_Å": {"Al112–O128": 2.86, "H114–O130": 2.22, "Al112–H114": 1.63}}, {"state": "the path's end", "is": "a minimum", "energy_eV": -4.27, "lengths_Å": {"Al112–O128": 1.78, "H114–O130": 0.98, "Al112–H114": 2.83}, "stiff_vibrations_per_cm": [1395, 1929, 3570], "bonded_neighbours_Å": {"Al112": "H113 1.58, O98 1.74, O128 1.78, O129 2.39, N116 1.99", "H114": "O130 0.98", "O128": "O129 1.44, Al112 1.78", "O130": "H114 0.98, O129 1.45"}, "bader_charges_e": {"Al112": 2.49, "H114": 0.6, "O128": -0.75, "O130": -0.62, "sum over the atoms from the gas": -1.48}, "gap_eV": {"r²SCAN+rVV10": 4.84, "HSE06-D3(BJ)": 6.54}, "dipole_e_Å": 0.28, "other_bonds_since_the_reactants": "Al112–O129 formed"}]}, "structures": {"about": "Positions in Å of the reacting groups and the atoms that hold them, with the vacuum along +z. The slab is periodic in its plane, so two bonded atoms may be printed a cell apart. The minima and saddles are r²SCAN+rVV10's.", "the path's start": "O98 1.59 11.25 13.77; Al112 2.50 10.82 15.20; H113 3.36 9.47 15.13; H114 2.67 12.12 16.16; N116 0.94 10.02 16.26; O128 4.63 10.98 17.10; O129 4.67 12.16 17.58; O130 3.60 12.57 18.12", "the path's end": "O98 1.37 11.13 13.89; Al112 1.42 10.60 15.55; H113 2.36 9.37 15.89; H114 2.83 12.78 14.42; N116 -0.42 10.03 16.02; O128 1.50 12.06 16.57; O129 2.87 12.36 16.28; O130 2.92 13.34 15.21"}, "run_times": ["search for the lowest product with the learned potential PET-MAD and D3(BJ), 2 runs (129 to 130 atoms): 662 to 675 s each on 16 vCPUs (AMD EPYC).", "first guesses at the step's saddles with the learned potential PET-MAD and D3(BJ), 2 runs (129 to 130 atoms): 484 to 627 s each on 16 vCPUs (AMD EPYC).", "relaxations with a learned potential, and not DFT, 3 runs (127 to 130 atoms): 45 to 53 s each on one shared H100.", "checks of the proposed structures with the learned potential PET-MAD and D3(BJ), 3 runs (129 to 130 atoms): 35 to 182 s each on 8 vCPUs (AMD EPYC, Intel Xeon).", "r²SCAN+rVV10 relaxation in our DFT code, with the learned potential PET-MAD choosing the steps, 15 runs (112 to 130 atoms): 32 to 1,627 s each on 16 vCPUs (AMD EPYC, Intel Xeon).", "r²SCAN+rVV10 single point in our DFT code, with a search for lower electronic states, 17 runs (112 to 130 atoms): 43 to 515 s each on 16 vCPUs (AMD EPYC, AMD EPYC 9755, Intel Xeon, Intel Xeon 6975P-C).", "r²SCAN+rVV10 relaxation of a molecule in our DFT code, with the learned potential PET-MAD choosing the steps, 3 runs (3 to 17 atoms): 18 to 65 s each on 8 vCPUs (AMD EPYC, Intel Xeon).", "r²SCAN+rVV10 single point of a molecule in our DFT code, with a search for lower electronic states, 3 runs (3 to 17 atoms): 31 to 69 s each on 8 vCPUs (AMD EPYC, Intel Xeon).", "search for the step's paths with the learned potential PET-MAD and D3(BJ) (130 atoms): 4,740 s on 16 vCPUs (AMD EPYC).", "searches for saddles and their ends with a learned potential, and not DFT, 3 runs (130 atoms): 22 to 143 s each on one shared H100.", "turning groups about their bonds, with no energies: 3 s on 4 vCPUs (AMD EPYC).", "r²SCAN+rVV10 search for saddles and their ends in our DFT code, with the learned potential PET-MAD choosing the steps (130 atoms): 12,868 s on 16 vCPUs (AMD EPYC).", "rev-vdW-DF2 single point in our DFT code, with a search for lower electronic states, 2 runs (127 to 130 atoms): 67 to 72 s each on 16 vCPUs (Intel Xeon).", "RPBE single point in our DFT code, with a search for lower electronic states, 2 runs (127 to 130 atoms): 69 to 111 s each on 16 vCPUs (Intel Xeon).", "HSE06-D3(BJ) single point in our DFT code, with a search for lower electronic states, 2 runs (127 to 130 atoms): 19 to 20 s each on one H100.", "ωB97M-V single point in our DFT code, with a search for lower electronic states (130 atoms): 36 s on one H100.", "rev-vdW-DF2 single point of a molecule in our DFT code, with a search for lower electronic states (3 atoms): 19 s on 8 vCPUs (AMD EPYC).", "RPBE single point of a molecule in our DFT code, with a search for lower electronic states (3 atoms): 10 s on 8 vCPUs (AMD EPYC).", "HSE06-D3(BJ) single point of a molecule in our DFT code, with a search for lower electronic states (3 atoms): 12 s on 8 vCPUs (AMD EPYC).", "rev-vdW-DF2 single points on 2 structures in our DFT code, with a search for lower electronic states (130 atoms): 785 s on 16 vCPUs (Intel Xeon).", "RPBE single points on 2 structures in our DFT code, with a search for lower electronic states (130 atoms): 433 s on 16 vCPUs (Intel Xeon).", "HSE06-D3(BJ) single points on 2 structures in our DFT code, with a search for lower electronic states (130 atoms): 36 s on one H100.", "r²SCAN+rVV10 force constants by finite differences in our DFT code, 3 runs (127 to 130 atoms): 362 to 3,817 s each on 16 vCPUs (Intel Xeon, Intel Xeon 6975P-C).", "r²SCAN+rVV10 force constants by finite differences in our DFT code (3 atoms): 103 s on 8 vCPUs (AMD EPYC)."]}